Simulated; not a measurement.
{"formula": "Mg5AgIn4", "space_group": "P4/mmm", "property": "surface energy and work function", "of": {"face": "(1 0 5)", "termination": "Mg5AgIn4, with Mg5AgIn4 at 2.56 Å beneath it as cut"}, "method": {"name": "r²SCAN on a slab", "program": "dft", "known_error": "In our r²SCAN tests, work functions were 0.2 eV too low on average and up to 0.7 (37 faces of 16 crystals), and five elements' mean surface energies within 21% of measurement; compounds' are untested."}, "notes": ["The surface stress is rough: in our test on one face of a metal, it went from 0.8 to 1.9 N/m with the mesh and the thickness.", "The slab is bare and stoichiometric. A learned potential (PET-OMat) chose its cut and starting positions, from which r²SCAN relaxed it. A reconstruction may have been missed, and no other thickness was tried."], "caution": "The crystal's structure or ground state is in some doubt; see the notes after the results.", "structure": {"cell": {"a": 3.231, "c": 20.891}, "sites": [["Mg", "1a", 0, 0, 0], ["Mg", "2g", 0, 0, 0.2094], ["Mg", "2g", 0, 0, 0.4173], ["Ag", "1d", 0.5, 0.5, 0.5], ["In", "2h", 0.5, 0.5, 0.1046], ["In", "2h", 0.5, 0.5, 0.313]], "relaxed_in": "r²SCAN", "starting_structure": "a guess, made by putting other elements into another crystal's structure, and relaxing or resizing it with learned potentials", "slab": {"atoms": 50, "thickness_A": 12.8, "surface_cell": {"a": 3.23, "b": 26.41, "gamma": 90.0}}}, "values": {"surface_energy_J_per_m2": 0.55, "work_function_eV": 3.88, "tensile_surface_stress_averaged_over_directions_N_per_m": 1.4, "outer_atoms_move_out_from_slab_middle_A": {"Mg": {"least": -0.04, "greatest": 0.09}, "In": {"least": 0.01, "greatest": 0.12}, "Ag": -0.06}}, "ground_state": {"method": "r²SCAN", "program": "dft", "energy_above_hull_meV_per_atom": 10, "magnetic_order": "none"}, "notes_on_the_results": {"notes": ["The cut breaks 18.8 Mg–In (3.15 to 3.17 Å), 5.9 Mg–Mg (3.23 Å), 4.7 In–In (3.23 Å), 4.7 Mg–Ag (2.86 Å) and 1.2 Ag–Ag (3.23 Å) bonds per nm², for the two new faces together.", "The remaining notes are on the crystal's structure and ground state.", "Learned potentials relaxed some other structures of this formula and put them higher, and DFT didn't calculate them, so one may still be lower."]}, "run_times": {"this_property": ["The learned potential PET-OMat, first guess at the structure, which DFT may not use (10 atoms): 8 s on 4 vCPUs (Intel Xeon).", "The learned potential PET-OMat, screening and relaxations of candidate slabs, 3 runs (at most 112 atoms): from 30 s (1 face) to 3.4 min (15 faces) on 16 vCPUs, summing to 4.5 min.", "r²SCAN relaxation in a fixed cell, 6 runs (cell with vacuum, 4 steps): from 6 s (10 atoms, 144 k-points) to 2.4 min (50 atoms, 24 k-points) on 16 vCPUs, summing to 6.5 min.", "r²SCAN single point, 8 runs: from 12 s (10 atoms, 1,156 k-points) to 2.3 min (40 atoms, 51 k-points, cell with vacuum) on 16 vCPUs (Intel Xeon), summing to 10 min.", "r²SCAN single point, 2 runs (10 atoms, 289 k-points, cell with vacuum): 46 to 53 s each on 4 vCPUs (Intel Xeon).", "Together these used 5.7 vCPU-hours.", "These runs were for 6 cuts of its faces together."]}}